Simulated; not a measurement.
{"formula": "Ga4AsP3", "space_group": "P-43m", "property": "vacancy", "of": {"defect": "As vacancy", "charge": 0}, "method": {"name": "r²SCAN supercell, relaxed in a fixed cell", "program": "dft", "known_error": "In 25 pure metals the vacancy's energy was 0.3 eV from the measured one on average and up to 1.1 eV off, and five vacancies other than O's in compounds with a gap were 0.2 to 1.1 eV too low; no alloy or metallic compound was checked, and of magnetic compounds only two oxides, whose O vacancies were 0.3 and 0.9 eV too high."}, "notes": ["It is in a supercell of 64 atoms that repeats every 11.0 Å.", "In the compound the chemical potential of As is at most its element's, and wherever it is lower, the vacancy costs less by as much.", "Only the neutral defect was calculated, though in a crystal with a gap a charged one may cost less.", "The remaining notes are on the crystal's structure and ground state.", "The gap in r²SCAN is typically 20 to 30% too narrow, by our tests."], "values": {"formation_energy_with_its_atom_put_in_its_element_eV": 3.9, "the_same_with_no_atom_moved_eV": 4.25, "element_as": "black As (space group Cmce, not its usual form)", "change_of_net_moment_muB": 1.0}, "structure": {"cell": {"a": 5.505}, "sites": [["Ga", "4e", 0.2542, 0.2542, 0.2542], ["As", "1a", 0, 0, 0], ["P", "3c", 0, 0.5, 0.5]], "relaxed_in": "r²SCAN", "starting_structure": "an ordered model of a disordered alloy, made by putting other elements into a structure from the Materials Project or the Crystallography Open Database and relaxing it with the learned potential PET-OMat"}, "ground_state": {"method": "r²SCAN", "program": "dft", "energy_above_hull_meV_per_atom": 6, "magnetic_order": "none"}, "notes_on_the_results": {"notes": ["Relaxing moves the nearest atoms: 4 Ga by 0.24 Å inwards on average.", "The crystal's gap in r²SCAN is 1.57 eV, and the vacancy leaves 1.0 electrons in it, about 0.9 eV above the valence band (from 0.8 to 1.6 eV in this cell), and 3.0 empty states in it, about 1.2 eV above the valence band (from 0.8 to 1.6 eV in this cell). Further empty levels lie down to about 0.1 eV under the conduction band.", "The final run's finer k-points raised the vacancy's energy by 0.23 eV, which is included. A learned potential (PET-OMat) gave DFT its first guess, and found no other low minimum by pushing the atoms around this vacancy."]}, "run_times": {"this_property": ["The learned potential PET-OMat, relaxations of a supercell with a vacancy (63 atoms, 1 defect position): 28 s on 16 vCPUs (AMD EPYC).", "r²SCAN relaxation in a fixed cell, 3 runs (4 k-points): from 14 s (63 atoms, 4 steps) to 18 s (63 atoms, spin-polarised, 2 steps) on 16 vCPUs (AMD EPYC), summing to 47 s.", "r²SCAN single point, 5 runs: from 5 s (8 atoms, 32 k-points) to 61 s (63 atoms, 4 k-points, spin-polarised) on 4 vCPUs, summing to 3.0 min.", "r²SCAN single point (63 atoms, 3×3×3 k-mesh, spin-polarised): 32 s on 16 vCPUs (AMD EPYC).", "Together these used 41 vCPU-minutes.", "Its runs, timed or not, include those on the perfect crystal, but not any shared ones behind its element's energy."]}}